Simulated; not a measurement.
{"molecule": "InMe(dmae)", "what": "The cross section and rate for the ionisation of (2-dimethylaminoethoxo)(methyl)indium by electrons, with its polarisability, in the gas", "formula": "C5H13InNO", "ligands": {"Me": "methyl", "dmae": "2-dimethylaminoethoxo"}, "about": "Each species is calculated as one molecule in vacuum, in its lowest form found. Molecules are chosen to fill series, and some have never been made.", "series": ["The ions of MMe(dmae), in the gas", "The ions of InMeX, in the gas", "The ions of InMeₙ(dmae), in the gas"], "method": {"structure": "The lowest form found of the neutral, a doublet, from starts that the learned potential OrbMol-v2 proposed. It was relaxed in ωB97X-D3(BJ), in PySCF.", "cross_section": "The binary-encounter-Bethe (BEB) model of Kim and Rudd (Phys. Rev. A 50, 3954), a formula with no fitted constant, on the binding and kinetic energies of Hartree–Fock orbitals from PySCF 2.15.1. Those are in def2-TZVP. The level with the largest share (99%) of the orbital that ωB97X-D3(BJ)'s ion lacks is moved to ωB97M-V's vertical ionisation energy, as is any that lies above that, and the others keep Hartree–Fock's energies, which are often too deep. The rates depend strongly on those levels, so they're rougher than the peak. It's the total over all the ions that a collision gives, but leaves out excitation followed by autoionisation. Orbitals of like energies are listed together. Atoms beyond Ne have that basis uncontracted, and SBKJC core potentials, after Huo and Kim (Chem. Phys. Lett. 319, 576). Ionisation from those cores is left out.", "on_G₀W₀'s_levels": "The same sum, on ωB97X-D3(BJ)'s orbitals in that basis, with their binding energies from PySCF's G₀W₀ (density-fitted, by analytic continuation), and with no level moved. Each estimates a band of the photoelectron spectrum, without spin–orbit coupling, though beyond about 20 eV a real band often breaks up into satellites. Levels that DFT puts deeper than 40 eV only keep DFT's energies, and are marked so. A level's make-up is Löwdin's, in the free atoms' orbitals. Each spin has levels of its own, which only roughly stand for the ion's multiplets.", "dipole_and_polarisability": "ωB97M-V without its VV10 term, in PySCF, with all electrons in x2c-TZVPPall and diffuse functions. The polarisability is the electronic part alone, from the dipole in small static fields."}, "checks_against_measurements": ["On 13 measured peak cross sections of main-group molecules (etchants, CO2 and halides of Si, Ga, Ge and Sn), BEB on Hartree–Fock's levels is off by a mean of 1.54 Å² (20.6%), and it misses the limits that were set beforehand (20% in values, 50% in their differences, and 85% of those with the right sign). Its mean signed error is -9.8%, and its largest is 3.71 Å². Its differences between related molecules are 38% off, and 10 of the 11 that are clearly not zero have the right sign. On those 13, BEB on G₀W₀'s levels is off by 22.7%, and misses the limits too. On 7 more (alcohols, oxides of nitrogen and C2H2), which are too few to judge, the two are off by 12.5% and 20.6%, or 16.1% and 19.5% with a rough value for SiMe4.", "The rates, and the cross sections away from the peak, aren't checked.", "On 240 measured photoelectron bands up to 20 eV, of 50 small closed-shell molecules with no metal (matched in order), G₀W₀ is off by a mean of 0.24 eV (1.6%) and at most 1.0 eV, which passes the limit of 3% that was set beforehand. On 58 measured first bands of closed shells, many with heavy atoms, G₀W₀ is off by a mean of 0.15 eV (1.3%) and at most 0.5 eV, which passes the limit of 3% that was set beforehand. Radicals' aren't checked.", "On 16 measured polarisabilities (of hydrides, halides, three metallocenes and OsO4), ωB97M-V is off by a mean of 0.31 Å³ (3.6%), which passes the limit of 6% that was set beforehand, as do its trends. It had no case like this one, so this counts as unchecked."], "vertical_ionisation_energy_eV": {"ωB97M-V": 6.55, "PBE0-D3(BJ)": 6.48, "r²SCAN-D4": 6.5, "B2GP-PLYP-D3(BJ)": 6.47}, "Hartree–Fock_orbitals_[binding_eV,kinetic_eV,electrons]": [[7.1, 24.1, 1, "moved to the ionisation energy"], [9.6, 37.9, 1], [10.3, 50.4, 2], [10.8, 49.9, 1], [11.0, 51.8, 1], [11.2, 46.5, 1], [12.0, 39.1, 1], [12.5, 36.4, 1], [13.9, 36.5, 2], [14.2, 37.8, 1], [14.3, 31.3, 4], [14.5, 27.2, 1], [14.8, 32.9, 2], [15.0, 39.6, 2], [15.7, 28.4, 2], [15.9, 32.9, 2], [16.4, 33.1, 2], [17.6, 33.6, 2], [18.5, 29.3, 3], [18.8, 28.5, 1], [21.5, 40.8, 2], [23.8, 42.5, 2], [24.2, 39.6, 2], [26.7, 66.9, 1], [26.7, 79.3, 1], [26.8, 96.7, 4], [27.0, 114.7, 6], [27.5, 64.5, 2], [34.2, 58.6, 2], [34.9, 55.7, 2], [96.3, 89.6, 6], [143.6, 59.7, 2], [306.2, 436.0, 10], [424.7, 601.9, 2], [557.2, 794.5, 2]], "BEB_cross_section_Å²": {"8 eV": 0.319, "10 eV": 0.756, "12 eV": 1.49, "15 eV": 3.06, "20 eV": 7.06, "30 eV": 13.3, "50 eV": 19.1, "70 eV": 20.6, "100 eV": 20.3, "200 eV": 16.6, "500 eV": 10.0, "1000 eV": 6.16}, "its_peak": {"eV": 79, "Å²": 20.7}, "BEB_rate_coefficient_for_Maxwellian_electrons_m³_per_s": {"kT = 2 eV": {"value": 1e-15, "with_the_methods'_highest_and_lowest_ionisation_energies": [1e-15, 1.1e-15]}, "kT = 3 eV": {"value": 5.5e-15, "with_the_methods'_highest_and_lowest_ionisation_energies": [5.5e-15, 5.6e-15]}, "kT = 5 eV": {"value": 2.9e-14, "with_the_methods'_highest_and_lowest_ionisation_energies": [2.9e-14, 2.9e-14]}, "kT = 10 eV": {"value": 1.4e-13, "with_the_methods'_highest_and_lowest_ionisation_energies": [1.4e-13, 1.4e-13]}}, "on_G₀W₀'s_levels": {"G₀W₀_levels_[binding_eV,kinetic_eV,electrons,make-up]": [[6.7, 28.7, 1, "33% In 5p, 30% In 5s"], [8.8, 53.6, 1, "61% O 2p"], [9.0, 52.9, 2, "62% O 2p"], [9.4, 53.3, 1, "60% O 2p"], [9.8, 46.9, 1, "33% N 2p, 22% C 2p"], [10.0, 44.0, 1, "40% N 2p, 25% C 2p"], [11.1, 39.1, 1, "31% C 2p"], [11.5, 38.9, 1, "36% C 2p"], [12.9, 35.8, 2, "52% C 2p, 30% H 1s"], [13.2, 38.2, 2, "48% C 2p, 26% H 1s"], [13.4, 29.9, 3, "55% C 2p, 35% H 1s"], [13.5, 27.4, 1, "56% C 2p, 37% H 1s"], [13.8, 39.9, 2, "40% C 2p, 28% O 2p"], [14.0, 31.6, 2, "55% C 2p, 36% H 1s"], [14.7, 30.3, 3, "57% C 2p, 31% H 1s"], [14.8, 32.8, 1, "58% C 2p, 25% H 1s"], [15.1, 33.5, 2, "53% C 2p, 24% H 1s"], [16.3, 34.9, 2, "47% C 2p, 21% H 1s"], [17.0, 29.7, 4, "50% C 2p, 20% N 2p"], [19.3, 42.8, 2, "29% H 1s, 26% C 2p"], [21.1, 46.7, 1, "29% H 1s, 29% C 2s"], [21.2, 42.4, 1, "39% C 2s, 33% H 1s"], [21.2, 46.9, 2, "36% C 2s, 32% H 1s"], [23.2, 115.7, 9, "93% In 4d"], [23.5, 103.3, 1, "82% In 4d"], [23.8, 40.4, 2, "44% C 2s, 29% H 1s"], [23.9, 47.7, 2, "42% C 2s"], [28.8, 65.3, 2, "48% O 2s"], [29.6, 49.2, 2, "34% N 2s, 26% C 2s"], [84.0, 89.8, 6, "100% In 4p", "DFT's"], [127.1, 60.5, 2, "99% In 4s", "DFT's"], [280.2, 435.5, 10, "99% C 1s", "DFT's"], [393.5, 601.4, 2, "100% N 1s", "DFT's"], [521.0, 793.9, 2, "100% O 1s", "DFT's"]], "BEB_cross_section_Å²": {"8 eV": 0.244, "10 eV": 0.849, "12 eV": 1.92, "15 eV": 4.09, "20 eV": 8.91, "30 eV": 16.1, "50 eV": 22.4, "70 eV": 23.8, "100 eV": 23.3, "200 eV": 18.8, "500 eV": 11.3, "1000 eV": 6.91}, "its_peak": {"eV": 76, "Å²": 23.8}, "BEB_rate_coefficient_for_Maxwellian_electrons_m³_per_s": {"kT = 2 eV": 1.2e-15, "kT = 3 eV": 6.7e-15, "kT = 5 eV": 3.6e-14, "kT = 10 eV": 1.7e-13}, "agreement": "Its first level, at 6.69 eV, is 2% above ωB97M-V's vertical ionisation energy. Its peak is 15% above that on Hartree–Fock's levels, and its rate at kT = 3 eV is 22% above theirs."}, "in_ωB97M-V": {"dipole_moment_D": 4.54, "mean_polarisability_Å³": 18.1}, "atoms_in_ωB97X-D3(BJ)_Å": "In 0.000 0.000 0.000; C 1.897 1.011 -0.409; H 1.780 1.621 -1.320; H 2.690 0.269 -0.575; H 2.187 1.655 0.435; O -1.095 -0.303 -1.719; C -2.221 0.501 -1.846; C -1.986 1.905 -1.279; N -1.523 1.847 0.124; C -2.618 1.521 1.044; C -0.863 3.090 0.528; H -2.490 0.626 -2.915; H -3.117 0.051 -1.363; H -1.185 2.382 -1.864; H -2.894 2.536 -1.357; H -3.395 2.309 1.034; H -2.223 1.421 2.065; H -3.078 0.566 0.759; H -0.483 2.989 1.556; H -0.013 3.292 -0.138; H -1.560 3.949 0.492", "run_times": ["ωB97X-D3(BJ) relaxations of a neutral species, with its vibrations, and its single points in four functionals and with spin–orbit coupling, and its ions at that structure, its Hartree–Fock orbitals and its dipole in small fields, in PySCF (21 atoms): 2,242 s on 8 vCPUs (AMD EPYC).", "ωB97X-D3(BJ) single points of a neutral and its cation, with the neutral's Hartree–Fock orbitals and G0W0 levels, in PySCF (21 atoms): 325 s on 8 vCPUs (AMD EPYC)."]}